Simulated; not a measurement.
{"material": "amorphous SiO₂/largely crystalline HfO₂ with an oxide layer of 50% La and 50% Lu", "family": "dipole layers between amorphous silica and largely crystalline hafnia", "design": {"dopant": "La", "codopant": "Lu", "share": 50}, "added_cations_1e14_per_cm2": {"La": 3.63, "Lu": 3.63}, "method": "Learned potentials made this structure. NEP89 quenched the two films, and PET-MAD relaxed them, and then, with every mass set to 25 u, melted the middle of the stack at 5000 K, held it at 3200 K for 4.5 ps, cooled it to 1400 K in 9 ps and then to 100 K, and relaxed it. r²SCAN at 500 eV (PAW, Γ point, dipole correction) then relaxed it for up to 12 steps, towards 0.12 eV/Å. Atoms tagged 0 stayed where the potentials put them, and those tagged 2 moved as one body. The undoped stacks' and crystalline oxides' values were calculated beforehand in the DFT code, with the same PAW files. A threshold shift is the vacuum step of a blank, which is the same stack with a layer of HfO₂, less this stack's.", "check_against_measurements": "This method missed its check: for six elements, differences between mean shifts were 0.32 V off, where 0.25 was allowed and predicting no change gives 0.44. That supports a large change's direction, and not its size. The other quantities are unchecked. No measured shift was compared for Lu.", "limits": "There is no silicon channel, gate metal or fixed charge, and the layer was put at the interface by hand. The potentials have no explicit long-range electrostatics. PET-MAD's energies favour large dipoles more than r²SCAN's do, so it probably exaggerates differences between layers. The slab's free faces can set its gap. The melt's height is fixed by an assumed volume for each oxide, which the added thickness mostly repeats.", "note": "This is one small glass. Its step scatters from glass to glass by 0.6 to 1.2 V, depending on the layer, so only the mean of many is a prediction. A state's shares are as the DFT code divides it among the atoms, and another division would give other shares.", "zero_of_the_shifts": "The blank only adds HfO₂ to HfO₂, which should shift nothing, yet its vacuum step lies 0.26 ± 0.05 V from that of the stack with no layer, for an unknown cause. So the zero of these shifts is unsure by about that much, and those from the blank were mostly more negative than the measured ones.", "threshold_shift_of_all_cells_V": {"mean": -0.413, "standard_error": 0.068, "cells": 128, "mean_from_the_stack_with_no_layer": -0.148}, "r2SCAN": {"vacuum_step_hafnia_less_silica_eV": -2.166, "slab_gap_eV": 3.315, "highest_filled_state_shares": {"O": 0.87, "Si": 0.02, "Hf": 0.0, "Lu": 0.1, "La": 0.02}, "lowest_empty_state_shares": {"O": 0.39, "Si": 0.0, "Hf": 0.61, "Lu": 0.0, "La": 0.0}, "threshold_shift_V": 0.304, "largest_force_left_eV_per_angstrom": 0.104, "dopants": {"La": {"effective_coordination_number": 4.9, "oxygen_bond_angstrom": 2.4, "share_of_its_oxygens_on_Si": 0.24, "share_of_its_oxygens_on_Hf": 0.53}, "Lu": {"effective_coordination_number": 4.66, "oxygen_bond_angstrom": 2.157, "share_of_its_oxygens_on_Si": 0.4, "share_of_its_oxygens_on_Hf": 0.33}}, "Si_O_Si_bridges": 44, "oxygens_on_one_Si": 8, "O_O_bonds": 0}, "structure_from_the_learned_potentials": {"cell_angstrom": [10.5, 10.5, 29.0], "elements": "O O O O Si O Si O O O O O Si O O Si Si Si O Si Si O O O Si O Si O O Si O O O Si O O O O O Si Si O O Si O O O O O Si Si O O O O O O Si Si O Si O O O Si Si O O Si O O Si O Hf Hf O O O O O O O O O O O O Hf O O Hf Hf O O O Hf Hf O O Hf O Hf Hf O Hf Hf Hf Hf O O Hf O Hf O O O O O O O O O O Hf O O O O Hf Hf Hf Hf O O O O Hf O Hf O O Hf O O O O O Lu La O O Lu La O O O La O Lu O O Lu La O", "tags": "01001111001000010100011011110001001000001110110010001011111100011010110121211222221112211222122211121112112111222212111121112122211212222221211111111111111111111111", "positions_angstrom": [[7.958, 3.794, 7.517], [6.258, 8.743, 9.928], [5.118, 6.359, 5.217], [9.864, 5.05, 5.966], [3.059, 9.317, 9.542], [0.815, 2.876, 9.749], [3.24, 3.978, 10.979], [5.005, 9.661, 12.217], [9.252, 0.925, 7.669], [0.346, 1.408, 5.536], [4.742, 4.553, 11.327], [6.62, 9.999, 7.531], [1.799, 3.466, 8.48], [5.679, 4.941, 7.306], [5.818, 0.955, 5.358], [10.132, 7.709, 12.074], [1.825, 1.175, 6.213], [5.222, 8.448, 11.165], [1.164, 7.209, 6.424], [4.845, 2.131, 5.909], [5.746, 4.946, 5.673], [6.471, 3.768, 9.551], [6.467, 2.419, 11.654], [1.703, 10.051, 6.219], [0.073, 1.788, 10.706], [2.443, 5.412, 14.14], [7.493, 6.505, 11.403], [7.235, 4.949, 11.812], [5.318, 7.782, 7.547], [0.31, 5.913, 6.998], [3.46, 8.271, 5.872], [3.157, 2.587, 11.735], [8.858, 8.914, 8.698], [5.643, 9.071, 8.48], [3.8, 8.092, 10.432], [2.117, 8.838, 8.298], [7.311, 4.863, 5.209], [4.976, 3.59, 5.157], [1.847, 2.175, 7.501], [2.095, 8.552, 6.699], [9.255, 7.452, 9.248], [10.106, 9.223, 12.625], [7.716, 0.623, 9.93], [9.296, 1.217, 6.039], [8.642, 7.069, 12.391], [3.132, 3.846, 9.321], [4.357, 10.012, 8.798], [9.771, 6.56, 8.024], [7.959, 6.665, 9.872], [6.4, 3.652, 7.99], [5.002, 7.804, 5.947], [8.697, 2.614, 5.463], [10.317, 7.629, 10.458], [8.28, 0.032, 5.49], [10.257, 0.394, 9.92], [7.858, 0.658, 12.712], [2.199, 5.104, 11.48], [8.959, 0.04, 9.003], [7.786, 1.467, 11.341], [0.773, 6.879, 12.8], [6.719, 10.214, 5.894], [3.318, 1.574, 5.635], [5.481, 2.404, 7.419], [0.655, 1.268, 12.195], [0.379, 0.001, 13.281], [8.514, 4.124, 6.021], [2.412, 10.314, 10.564], [6.064, 8.851, 5.269], [6.183, 3.911, 11.105], [6.061, 7.202, 11.858], [1.253, 4.799, 7.731], [1.45, 5.382, 12.912], [6.338, 2.323, 22.019], [8.977, 9.189, 19.669], [7.803, 2.321, 23.412], [7.871, 7.342, 19.59], [10.147, 3.99, 20.207], [1.085, 5.824, 22.022], [1.085, 9.328, 22.019], [1.088, 2.327, 22.029], [9.061, 9.337, 21.822], [3.849, 7.577, 23.778], [10.197, 9.462, 18.033], [7.504, 9.476, 18.311], [4.989, 4.448, 15.277], [6.655, 4.069, 23.841], [3.812, 9.338, 21.823], [1.053, 0.614, 18.024], [2.632, 7.324, 19.515], [3.847, 4.075, 23.789], [5.225, 7.572, 22.313], [7.808, 5.82, 23.411], [4.355, 0.928, 14.365], [1.41, 7.576, 23.831], [9.063, 2.324, 21.83], [5.219, 0.574, 22.311], [9.073, 5.609, 16.6], [7.352, 7.032, 16.666], [0.42, 5.763, 18.415], [10.469, 0.576, 22.314], [4.949, 9.239, 17.985], [6.316, 7.583, 18.242], [3.789, 9.141, 19.699], [6.66, 7.571, 23.837], [3.958, 5.799, 19.673], [6.146, 0.556, 17.937], [7.808, 9.325, 23.408], [3.905, 2.511, 19.602], [9.963, 0.545, 20.15], [2.071, 9.621, 18.884], [2.557, 5.824, 23.408], [6.335, 9.323, 22.023], [2.556, 2.325, 23.416], [9.095, 4.075, 23.785], [2.038, 2.014, 19.045], [1.403, 0.574, 23.84], [4.724, 0.561, 20.054], [4.522, 7.479, 15.08], [4.884, 6.181, 17.955], [7.361, 1.646, 19.081], [9.094, 0.573, 23.786], [2.687, 4.346, 19.296], [5.076, 4.064, 20.218], [9.313, 5.83, 19.732], [6.652, 0.574, 23.837], [2.294, 7.603, 16.688], [3.845, 0.576, 23.785], [1.407, 4.077, 23.843], [10.472, 7.576, 22.309], [9.074, 2.294, 19.654], [1.044, 7.747, 18.135], [10.471, 4.073, 22.317], [10.194, 2.204, 17.99], [9.062, 5.826, 21.825], [9.099, 7.578, 23.778], [3.815, 5.821, 21.825], [2.556, 9.328, 23.406], [3.812, 2.328, 21.831], [5.22, 4.07, 22.316], [10.33, 7.69, 20.113], [6.336, 5.819, 22.026], [1.14, 3.821, 17.974], [5.15, 7.615, 20.185], [8.333, 4.861, 18.35], [1.898, 10.041, 13.623], [6.759, 0.536, 16.075], [2.578, 3.822, 16.664], [3.233, 0.636, 12.304], [9.587, 3.081, 14.339], [0.277, 4.278, 13.078], [9.119, 2.422, 11.187], [6.285, 10.471, 13.892], [8.701, 9.222, 15.88], [10.039, 7.364, 16.566], [10.062, 0.517, 14.577], [8.226, 4.904, 14.971], [6.338, 6.32, 14.464], [2.124, 0.699, 16.458], [4.097, 2.628, 15.778], [7.165, 8.672, 14.426], [4.741, 2.058, 17.78], [3.412, 5.805, 15.895], [3.239, 9.348, 15.448], [10.439, 4.168, 16.287]]}, "structure_after_r2SCAN": {"cell_angstrom": [10.5, 10.5, 29.0], "elements": "O O O O Si O Si O O O O O Si O O Si Si Si O Si Si O O O Si O Si O O Si O O O Si O O O O O Si Si O O Si O O O O O Si Si O O O O O O Si Si O Si O O O Si Si O O Si O O Si O Hf Hf O O O O O O O O O O O O Hf O O Hf Hf O O O Hf Hf O O Hf O Hf Hf O Hf Hf Hf Hf O O Hf O Hf O O O O O O O O O O Hf O O O O Hf Hf Hf Hf O O O O Hf O Hf O O Hf O O O O O Lu La O O Lu La O O O La O Lu O O Lu La O", "tags": "01001111001000010100011011110001001000001110110010001011111100011010110121211222221112211222122211121112112111222212111121112122211212222221211111111111111111111111", "positions_angstrom": [[7.958, 3.794, 7.517], [6.279, 8.732, 9.912], [5.118, 6.359, 5.217], [9.864, 5.05, 5.966], [3.068, 9.292, 9.534], [0.833, 2.866, 9.753], [3.248, 3.949, 10.937], [5.053, 9.57, 12.194], [9.252, 0.925, 7.669], [0.346, 1.408, 5.536], [4.753, 4.489, 11.323], [6.62, 9.999, 7.531], [1.799, 3.466, 8.48], [5.679, 4.941, 7.306], [5.818, 0.955, 5.358], [10.141, 7.628, 12.034], [1.825, 1.175, 6.213], [5.24, 8.375, 11.12], [1.164, 7.209, 6.424], [4.845, 2.131, 5.909], [5.746, 4.946, 5.673], [6.487, 3.714, 9.549], [6.473, 2.356, 11.65], [1.703, 10.051, 6.219], [0.099, 1.768, 10.699], [2.468, 5.324, 14.05], [7.502, 6.437, 11.336], [7.253, 4.886, 11.772], [5.318, 7.782, 7.547], [0.31, 5.913, 6.998], [3.46, 8.271, 5.872], [3.118, 2.562, 11.697], [8.858, 8.914, 8.698], [5.643, 9.071, 8.48], [3.818, 8.046, 10.383], [2.117, 8.838, 8.298], [7.311, 4.863, 5.209], [4.976, 3.59, 5.157], [1.847, 2.175, 7.501], [2.095, 8.552, 6.699], [9.25, 7.448, 9.23], [10.11, 9.137, 12.598], [7.73, 0.6, 9.927], [9.296, 1.217, 6.039], [8.653, 6.98, 12.333], [3.16, 3.822, 9.284], [4.357, 10.012, 8.798], [9.771, 6.56, 8.024], [7.953, 6.639, 9.818], [6.4, 3.652, 7.99], [5.002, 7.804, 5.947], [8.697, 2.614, 5.463], [10.326, 7.593, 10.426], [8.28, 0.032, 5.49], [10.275, 0.38, 9.912], [7.972, 0.671, 12.702], [2.225, 5.102, 11.398], [8.975, 0.032, 8.995], [7.821, 1.455, 11.317], [0.771, 6.804, 12.776], [6.719, 10.214, 5.894], [3.318, 1.574, 5.635], [5.481, 2.404, 7.419], [0.624, 1.214, 12.208], [0.436, -0.115, 13.238], [8.514, 4.124, 6.021], [2.427, 10.275, 10.572], [6.064, 8.851, 5.269], [6.186, 3.846, 11.094], [6.065, 7.111, 11.783], [1.253, 4.799, 7.731], [1.464, 5.307, 12.831], [6.431, 2.008, 21.86], [9.087, 8.891, 19.506], [7.896, 2.006, 23.252], [7.992, 7.037, 19.405], [10.26, 3.682, 20.059], [1.178, 5.508, 21.863], [1.178, 9.013, 21.86], [1.181, 2.011, 21.87], [9.154, 9.021, 21.662], [3.942, 7.262, 23.619], [10.294, 9.168, 17.876], [7.594, 9.185, 18.171], [5.094, 4.248, 15.131], [6.748, 3.754, 23.682], [3.905, 9.022, 21.663], [1.164, 0.315, 17.882], [2.752, 7.015, 19.342], [3.94, 3.76, 23.629], [5.318, 7.256, 22.153], [7.9, 5.505, 23.251], [4.449, 0.777, 14.252], [1.503, 7.261, 23.672], [9.156, 2.009, 21.67], [5.312, 0.258, 22.152], [9.166, 5.312, 16.44], [7.47, 6.764, 16.507], [0.539, 5.467, 18.265], [10.562, 0.261, 22.154], [5.043, 8.953, 17.83], [6.425, 7.298, 18.08], [3.887, 8.835, 19.533], [6.753, 7.256, 23.678], [4.07, 5.491, 19.508], [6.237, 0.276, 17.831], [7.901, 9.01, 23.249], [3.984, 2.217, 19.464], [10.078, 0.235, 19.996], [2.15, 9.327, 18.786], [2.65, 5.508, 23.249], [6.428, 9.008, 21.863], [2.649, 2.01, 23.257], [9.188, 3.76, 23.626], [2.126, 1.725, 18.909], [1.496, 0.258, 23.681], [4.838, 0.25, 19.912], [4.644, 7.244, 14.987], [4.987, 5.892, 17.794], [7.478, 1.334, 18.964], [9.187, 0.258, 23.627], [2.799, 4.048, 19.131], [5.176, 3.761, 20.073], [9.429, 5.52, 19.568], [6.745, 0.258, 23.678], [2.408, 7.398, 16.547], [3.938, 0.261, 23.625], [1.5, 3.762, 23.684], [10.565, 7.261, 22.15], [9.195, 1.99, 19.491], [1.148, 7.455, 17.981], [10.564, 3.758, 22.158], [10.3, 1.895, 17.833], [9.155, 5.511, 21.666], [9.192, 7.262, 23.619], [3.908, 5.506, 21.666], [2.649, 9.013, 23.247], [3.905, 2.013, 21.671], [5.312, 3.755, 22.157], [10.431, 7.389, 19.961], [6.429, 5.504, 21.867], [1.232, 3.525, 17.801], [5.266, 7.311, 20.028], [8.455, 4.538, 18.199], [1.962, 9.933, 13.518], [6.831, 0.336, 15.981], [2.688, 3.585, 16.514], [3.31, 0.608, 12.275], [9.651, 2.836, 14.118], [0.32, 4.184, 12.944], [9.139, 2.424, 11.156], [6.403, 10.354, 13.816], [8.82, 8.953, 15.75], [10.15, 7.065, 16.421], [10.149, 0.344, 14.574], [8.296, 4.639, 14.826], [6.461, 6.114, 14.314], [2.289, 0.41, 16.37], [4.258, 2.422, 15.681], [7.228, 8.531, 14.316], [4.85, 1.792, 17.678], [3.51, 5.592, 15.78], [3.385, 9.111, 15.272], [10.518, 3.87, 16.14]]}, "run_times": ["melt and quench of 2 cells with the learned potential PET-MAD, 64 runs (164 atoms): 2,017 to 5,329 s each on 4 vCPUs (AMD EPYC, Intel Xeon).", "r²SCAN relaxation, 128 runs (164 atoms): 129 to 757 s each on 16 vCPUs (AMD EPYC, Intel Xeon).", "HSE06 single point, 4 runs (164 atoms): 446 to 732 s each on 16 vCPUs (AMD EPYC, Intel Xeon)."]}